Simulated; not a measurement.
{"formula": "ZrGeO4", "space_group": "I4_1/a", "property": "point defect", "of": {"defect": "Ge on Zr's site"}, "method": {"name": "HSE06 supercell at one k-point, with the atoms held where r²SCAN left them after a search in PBEsol, and corrected for its size", "program": "VASP 6.6.1, with our DFT code for the band gap and the permittivities, and pydefect 0.10.1 for the correction", "known_error": "This sort of defect wasn't checked systematically, but donors' levels deeper than 0.1 eV were 0.3 eV from measured ones on average, and anion vacancies' 0.5 eV."}, "notes": ["Charges from +4 to −2 were calculated, in a supercell of 96 atoms whose images lie 9.7 Å apart. There, at one mean-value k-point, away from Γ, VASP relaxed 22 defect structures with PBEsol, and then, with r²SCAN, the best at each charge that the defect held. A relaxation stops, often at its first step in the second functional, once it is predicted to gain under 4 meV more in the first or 8 meV in the second, and that gain is counted. One that runs out of steps may have up to 50 meV left. The size correction (after Kumagai and Oba) uses a static permittivity of 14.5 to 18.4 by axis.", "An electron that might trap itself beside it wasn't sought. This Ge has no valence electron left to give once the defect's charge is 0, so at +4 the further holes are on the host's atoms, some of which may have formed a new bond. Only the nearest neighbours are listed, so longer bonds may be left out.", "The remaining notes are on the crystal's structure and ground state.", "The gap in r²SCAN is typically 20 to 30% too narrow, by our tests."], "caution": "Some of these results are doubtful; see the notes after them.", "structure": {"origin_choice": 2, "cell": {"a": 4.872, "c": 10.595}, "sites": [["Zr", "4a", 0, 0.25, 0.125], ["Ge", "4b", 0, 0.25, 0.625], ["O", "16f", 0.172, 0.0166, 0.2935]], "relaxed_in": "r²SCAN", "starting_structure": "a measured one from the Crystallography Open Database"}, "values": {"host_band_gap_eV": 5.78, "stable_charges": [4, 0, -2], "further_charges_may_be_stable": true, "transition_levels": [{"charges": "+4/0", "above_valence_band_eV": 1.09, "below_conduction_band_eV": 4.69}, {"charges": "0/-2", "above_valence_band_eV": 3.65, "below_conduction_band_eV": 2.13}]}, "ground_state": {"method": "r²SCAN", "program": "our DFT code", "energy_above_hull_meV_per_atom": 0, "magnetic_order": "none"}, "notes_on_the_results": {"notes": ["VASP then ran HSE06 on eight of the defect's structures and on the perfect cell, with the atoms held. Those are the states that were stable in r²SCAN or might become so, and the hybrid hasn't tested any other charge. The valence-band top is the perfect cell's highest level, moved by r²SCAN's step from its k-point to the true top, and the gap of 5.8 eV is HSE06's by our DFT code.", "As the Fermi level rises through the gap, the defect's charge goes from +4 to 0, then −2. (+4/0) lies 1.09 eV above the valence-band top and 4.69 eV below the conduction-band bottom. It takes more than one electron at once (negative U), and there the charge +3 lies 0.22 eV higher, +2 lies 0.03 eV higher and +1 lies 0.45 eV higher. (0/−2) lies 3.65 eV above the valence-band top and 2.13 eV below the conduction-band bottom. It takes more than one electron at once (negative U), and there the charge −1 lies 0.28 eV higher.", "Counting from the valence-band top, the study from r²SCAN's energies, in the same gap, has (+4/0) at 0.97 eV; (0/−2) at 3.72 eV.", "At a charge of 0, it has 6 O at 1.93 to 2.02 Å, where Zr had 8 O at 2.14 to 2.28 Å (of which 2 O are now 2.68 Å away), and lies 0.3 Å off the site. At a charge of −2, it has 8 O at 2.27 to 2.44 Å, where Zr had 8 O at 2.14 to 2.28 Å. At a charge of +4, it has 6 O at 1.83 to 2.04 Å, where Zr had 8 O at 2.14 to 2.28 Å (of which 2 O are now 2.80 Å away), and lies 0.6 Å off the site, and one O atom has moved 1.3 Å off its site.", "At a charge of +2, HSE06 leaves a force of 1.3 eV/Å, net of any in the perfect cell, on an atom of a localised state that misses being stable by 0.03 eV, so that state might gain up to some tenths of an eV by relaxing.", "In the study in r²SCAN, but for the move of the valence-band top to HSE06's, the last hole at a charge of +4 is bound hardly more deeply, if at all, than one that traps itself in the perfect crystal, which gains 0.47 eV with its self-interaction avoided. So it may belong or pass to the host, and that charge may not be stable. HSE06 often makes so wide a gap too narrow, by a few tenths of an eV or, in the widest, by over 2 eV, so levels may lie further from one edge or both than is given, and one just inside the true gap may be missed."]}, "run_times": {"this_property": ["Our DFT code, r²SCAN single point (12 atoms, 75 k-points): 4 s on 4 vCPUs (Intel Xeon).", "Our DFT code, HSE06 single point with band energies (12 atoms, 4×4×4 k-mesh, bands at 4 k-points): 38 s on 16 vCPUs (AMD EPYC).", "Our DFT code, r²SCAN single point with band energies (12 atoms, 147 k-points, bands at 4 k-points): 8 s on 4 vCPUs (AMD EPYC).", "Our DFT code, r²SCAN DFPT Γ-point phonons, permittivity and Born charges with their ground state (12 atoms, 75 k-points, further k-points of its own for the field's response): 14 s on 16 vCPUs (AMD EPYC).", "pydefect, finite-size charge corrections, 40 runs: 2 to 7 s each on 4 vCPUs, summing to 97 s.", "Its runs, timed or not, include those on the perfect crystal, and the semilocal search for the defect's structures."]}}